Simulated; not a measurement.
{"formula": "Nb2C", "space_group": "P-3m1", "property": "core-level shift in X-ray photoemission", "of": {"line": "Nb 3d", "reference": "niobium, in space group 229"}, "method": {"name": "r²SCAN without spin–orbit coupling, with a core electron lifted to the Fermi level on one atom in a supercell of 54 atoms, and the valence electrons relaxed (ΔSCF). Our own script subtracts the reference crystal's result", "program": "VASP 6.6.1", "known_error": "In our tests on 43 lines of metals it missed the measured shifts by 0.3 eV on average, and Pd's and Pt's in intermetallics were about 0.6 too high."}, "notes": ["A positive shift is a higher binding energy than the reference's. The initial-state part is from the level's depth in the ground state, and the screening part is positive where the hole is screened less well than in the reference. Satellites, vibrations and surfaces are left out.", "The level's depth is from the crystal's own cell, and the screening part from two runs of the supercell with the same settings, with the hole and without. There the hole's atom is a species of its own, and the others may have softer PAW files.", "The reference was calculated at its measured structure.", "The remaining notes are on the crystal's structure and ground state.", "A real form can lie above another if it is made at high pressure or temperature. DFT can also misrank two forms, as r²SCAN puts rutile above anatase, and hcp Co above bcc."], "caution": "The crystal's structure or ground state is in some doubt; see the notes after the results.", "structure": {"cell": {"a": 3.133, "c": 4.983}, "sites": [["Nb", "2d", "1/3", "2/3", 0.2504], ["C", "1a", 0, 0, 0]], "relaxed_in": "r²SCAN", "starting_structure": "a calculated one from the Materials Project"}, "values": {"binding_energy_from_the_fermi_level_eV": 203.25, "binding_energy_shift_eV": 0.95, "initial_state_part_eV": 0.8, "screening_part_eV": 0.15, "counted_from": "the Fermi level", "reference_counted_from": "the Fermi level"}, "ground_state": {"method": "r²SCAN", "program": "our DFT code", "energy_above_hull_meV_per_atom": 11, "magnetic_order": "none"}, "notes_on_the_results": {"notes": ["The remaining notes are on the crystal's structure and ground state.", "The crystal lies 11 meV per atom above another structure of this formula, one from the Materials Project in space group Pnma."]}, "run_times": {"this_property": ["VASP, r²SCAN ground state with its core levels, 2 runs: 19 s (1 atom, 23×23×23 k-mesh) and 60 s (3 atoms, 6,048 k-points) on 16 vCPUs (AMD EPYC).", "VASP, r²SCAN ΔSCF core-level binding energy from a ground state and a core-hole run, 2 runs: 7.2 min (27 atoms, 4×4×4 k-mesh) and 18 min (54 atoms, 48 k-points) on 16 vCPUs (AMD EPYC).", "Together these used 7.1 vCPU-hours.", "Its runs, timed or not, include those on its reference."]}}